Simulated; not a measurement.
{"formula": "Mn2GeO4", "space_group": "Pbam", "property": "refractive index and optical absorption", "method": {"name": "r²SCAN+U by independent particles, moved to HSE06's gap, without excitons, local fields, phonons or spin–orbit coupling", "program": "dft", "known_error": "We have no test on magnets, and in our tests on 54 other crystals with direct gaps over 1.2 eV, it missed the refractive index measured below the gap by 3% on average."}, "notes": ["In a magnet one shift for all transitions is crude, and those within an ion's own shell, which colour many such crystals, are missing.", "The onsets share the error of HSE06's gap. In our tests on eight chalcogenides of divalent manganese, HSE06 missed the measured gap by 0.3 eV on average, and was about 1 eV too narrow in the one oxide.", "The remaining notes are on the crystal's structure and ground state.", "The measured crystal that matches it was made under high pressure, and may be only metastable at normal pressure.", "A real form can lie above another if it is made at high pressure or temperature. DFT can also misrank two forms, as r²SCAN puts rutile above anatase, and hcp Co above bcc.", "In our tests on oxides of divalent Mn or Ni, the gap in r²SCAN with a U was mostly too narrow, by up to 1.8 eV.", "r²SCAN+U can choose the wrong magnetic order, or give one to a crystal that really has none."], "caution": "The crystal's structure or ground state is in some doubt; see the notes after the results.", "structure": {"cell": {"a": 5.251, "b": 9.352, "c": 2.943}, "sites": [["Mn", "4g", 0.0609, 0.3235, 0], ["Ge", "2b", 0, 0, 0.5], ["O", "4g", 0.2302, 0.0431, 0], ["O", "4h", 0.1303, 0.8139, 0.5]], "relaxed_in": "r²SCAN+U (U = 1.7 eV on Mn)", "starting_structure": "a measured one from the Crystallography Open Database"}, "values": {"refractive_index_at_long_wavelengths": 2.0, "electronic_permittivity": 3.99, "refractive_index_at_589_nm": 2.04, "refractive_index_at_589_nm_by_polarisation": {"along a": 2.05, "along b": 2.02, "along c": 2.04}, "birefringence_at_long_wavelengths": 0.027, "birefringence_at_589_nm": 0.028, "abbe_number": null, "onset_of_direct_absorption_at_1_per_μm_eV": 3.73, "onset_above_band_gap_eV": 1.3, "onset_of_direct_absorption_at_10_per_μm_eV": 5.19, "direct_absorption_at_589_nm_per_μm": 0, "efficiency_of_an_ideal_solar_cell_0.5_μm_thick_by_direct_absorption_percent": 1.4}, "measured": ["Measured: refractive index 2.04 (high-pressure form, orthorhombic, mean index)."], "ground_state": {"method": "r²SCAN+U", "program": "dft", "energy_above_hull_meV_per_atom": 17, "magnetic_order": "antiferromagnetic"}, "notes_on_the_results": {"notes": ["Every transition is moved up by 0.93 eV, which makes the least direct gap 2.43 eV, as in HSE06. That is also its band gap.", "The transition across r²SCAN+U's least direct gap is forbidden or nearly so: its Kane energy 2|p|²/m is under 0.01 eV. The first transition at that point whose mean Kane energy is 1 eV or more lies 2.05 eV higher.", "Direct absorption that is under 1 per μm, but can still matter in a thick piece, begins at the least direct gap of 2.43 eV.", "Some polarisation reaches 1 per μm at 3.59 eV, and at 4.26 eV all of them do, a spread of 0.67 eV. By axis, it is first reached at 4.26 eV along a, 3.59 eV along b and 4.19 eV along c.", "The mean index rises by 0.0326 from 656 to 486 nm, for an Abbe number of 31.9, which doesn't count, since the crystal absorbs at or near those wavelengths.", "Sunlight (AM1.5G) offers 7.1 mA/cm² above the band gap of 2.43 eV, of which a film 500 nm thick on a mirror, with no reflection at its front, absorbs 0.7. With only the radiative loss of a perfect absorber with that gap, a film's efficiency would be 1.4%.", "The remaining notes are on the crystal's structure and ground state.", "The crystal lies 17 meV per atom above another structure of this formula, a measured one (COD 9000261) in space group Imma.", "In rougher runs, whose k-points may differ, another magnetic order has nearly the lowest one's energy, and a gap in r²SCAN+U that is about 0.7 eV wider."]}, "run_times": {"this_property": ["HSE06 single point with band energies (28 atoms, 24 k-points, bands at 1 k-point, spin-polarised): 46 s on 16 vCPUs (AMD EPYC).", "r²SCAN+U single point with independent-particle optics, 2 runs (28 atoms, 144 k-points, spin-polarised): 34 s (1 k-point for the optics, 77 empty bands) and 20 min (110 empty bands) on 16 vCPUs (AMD EPYC).", "Together these used 5.6 vCPU-hours."]}}